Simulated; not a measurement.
{"material": "amorphous Al₀.₆La₀.₄O₀.₉₁N₀.₃₉ on GaN", "family": "amorphous insulators on GaN and silicon carbide", "design": {"channel": "GaN", "host": "Al", "guest": "La", "share": 0.4, "nitrogen": 0.3}, "what": "one periodic stack of amorphous Al₀.₆La₀.₄O₀.₉₁N₀.₃₉ and GaN(0001), with two interfaces", "formula": "Al30Ga120La20H18N142O51", "method": "Quenched from the melt with the learned potential PET-MAD, and partly relaxed in r²SCAN with the channel's inner planes held. The barriers use this stack's line-up, HSE06 edges for the channel, and dielectric-dependent PBE0 edges for the vibrating glass. The channel is two mirrored halves, whose backs are capped with hydrogen and face each other across a gap.", "check_against_measurements": {"summary": "Barriers for holes were compared with 18 photoemission values from three groups, mostly of simple oxides on GaN. A change of insulator within one group's values was 0.63 eV off, against 1.03 eV for predicting no change, but among the metal oxides alone it was hardly better than predicting no change. Barriers for electrons failed the same check (1.6 eV off, no better than no change), and oxynitrides, the interface's own dipole and the other properties are unchecked.", "properties": {"barrier for holes": {"bar": "missed, with an error in a change of 0.63 eV, where 0.5 was allowed and predicting no change gives 1.03", "least_change_taken_as_resolved": "0.65 eV"}}, "failed": {"barrier for electrons": "an error in a change of 1.63 eV, against a bar of 0.50 and 1.60 for predicting no change"}}, "known_limit": "Against 12 measured cases on GaN and SiC, ten of this method's conduction edges were within about 0.8 eV, as often high as low. MgO's was about 3 eV too low, and that of an oxide of Al and Ti 1.5 eV too high. So a change in the barrier for electrons between insulators was no better than predicting none.", "caveats": ["By our own rule, a cell is partly crystallised if its cations' strongest Bragg peak is over half a perfect crystal's. Glassy ones have 0.15 to 0.4 of it, and some lie between.", "The hybrid's gaps of these glasses can miss those of real films by about 2 eV either way. Silica's is 9.9 eV against a measured 8.9 (Afanas'ev and Stesmans, 2000), and MgO's barriers on GaN are 2.3 eV for holes and 0.1 for electrons, against a measured 1.2 and 2.8 (Supardan and colleagues, 2019)."], "against_photoemission": "This very pair wasn't compared. In the check's Al₂O₃ on GaN, the insulator's conduction edge over the channel's valence edge is 0.13 eV above the median of 3 series of measurements (whose values span 0.8 eV), and the barrier for holes is within 0.1 eV of the median of 2 series of measurements (whose values span 0.8 eV). In the check's Al₀.₆₄Ti₀.₃₆O₁.₆₈ on GaN, the insulator's conduction edge over the channel's valence edge is 1.55 eV above one group's measured value, and the barrier for holes is 0.66 eV above one group's measured value. Nitrogen moves the valence edge, and this design may miss by another amount.", "quench_ps": 13.8, "partly_crystallised": false, "strongest_bragg_peak_of_the_cations": 0.197, "barriers_ev": {"electrons": 1.48, "holes": -0.256}, "r2scan_gap_at_one_k_point_ev": 1.47, "largest_force_left_ev_angstrom": 0.368, "structure_from_learned_potential": {"lattice_angstrom": [[9.567, 5.524, 0.0], [-9.567, 5.524, 0.0], [0.0, 0.0, 47.674]], "sites_fractional": [["Ga", 0.9949, 0.4942, 0.5894], ["Ga", 0.1747, 0.8392, 0.5906], ["Ga", 0.0096, 0.006, 0.5905], ["Ga", 0.1832, 0.3437, 0.5911], ["Ga", 0.3344, 0.6704, 0.5893], ["Ga", 0.3403, 0.1739, 0.5782], ["Ga", 0.5093, 0.5147, 0.5881], ["Ga", 0.6803, 0.8443, 0.592], ["Ga", 0.5099, 0.0068, 0.5816], ["Ga", 0.6659, 0.3351, 0.5876], ["Ga", 0.8405, 0.6705, 0.5868], ["Ga", 0.8454, 0.1652, 0.5891], ["N", 0.1649, 0.6666, 0.5769], ["N", 0.3409, 0.0051, 0.5739], ["N", 0.1736, 0.1743, 0.5742], ["N", 0.3421, 0.511, 0.5746], ["N", 0.505, 0.8364, 0.5766], ["N", 0.5056, 0.3446, 0.5745], ["N", 0.6753, 0.6764, 0.5745], ["N", 0.8426, 0.0021, 0.5742], ["N", 0.6766, 0.1717, 0.574], ["N", 0.8338, 0.4992, 0.5743], ["N", 0.0109, 0.8395, 0.5759], ["N", 0.0113, 0.3366, 0.576], ["Ga", 0.1658, 0.6658, 0.535], ["Ga", 0.3325, 0.9978, 0.5321], ["Ga", 0.1635, 0.1674, 0.5332], ["Ga", 0.3336, 0.5006, 0.5342], ["Ga", 0.5012, 0.8311, 0.5341], ["Ga", 0.5036, 0.3379, 0.5326], ["Ga", 0.6681, 0.6689, 0.5341], ["Ga", 0.8339, 0.9997, 0.5343], ["Ga", 0.6703, 0.1689, 0.533], ["Ga", 0.8344, 0.5006, 0.5337], ["Ga", 0.0015, 0.835, 0.5346], ["Ga", 0.0017, 0.3338, 0.5349], ["N", 0.0, 0.5, 0.5206], ["N", 0.1667, 0.8333, 0.5206], ["N", 0.0, 0.0, 0.5206], ["N", 0.1667, 0.3333, 0.5206], ["N", 0.3333, 0.6667, 0.5206], ["N", 0.3333, 0.1667, 0.5206], ["N", 0.5, 0.5, 0.5206], ["N", 0.6667, 0.8333, 0.5206], ["N", 0.5, 0.0, 0.5206], ["N", 0.6667, 0.3333, 0.5206], ["N", 0.8333, 0.6667, 0.5206], ["N", 0.8333, 0.1667, 0.5206], ["Ga", 0.0, 0.5, 0.4796], ["Ga", 0.1667, 0.8333, 0.4796], ["Ga", 0.0, 0.0, 0.4796], ["Ga", 0.1667, 0.3333, 0.4796], ["Ga", 0.3333, 0.6667, 0.4796], ["Ga", 0.3333, 0.1667, 0.4796], ["Ga", 0.5, 0.5, 0.4796], ["Ga", 0.6667, 0.8333, 0.4796], ["Ga", 0.5, 0.0, 0.4796], ["Ga", 0.6667, 0.3333, 0.4796], ["Ga", 0.8333, 0.6667, 0.4796], ["Ga", 0.8333, 0.1667, 0.4796], ["N", 0.1667, 0.6667, 0.4661], ["N", 0.3333, 1.0, 0.4661], ["N", 0.1667, 0.1667, 0.4661], ["N", 0.3333, 0.5, 0.4661], ["N", 0.5, 0.8333, 0.4661], ["N", 0.5, 0.3333, 0.4661], ["N", 0.6667, 0.6667, 0.4661], ["N", 0.8333, 1.0, 0.4661], ["N", 0.6667, 0.1667, 0.4661], ["N", 0.8333, 0.5, 0.4661], ["N", 0.0, 0.8333, 0.4661], ["N", 1.0, 0.3333, 0.4661], ["Ga", 0.1667, 0.6667, 0.4251], ["Ga", 0.3333, 1.0, 0.4251], ["Ga", 0.1667, 0.1667, 0.4251], ["Ga", 0.3333, 0.5, 0.4251], ["Ga", 0.5, 0.8333, 0.4251], ["Ga", 0.5, 0.3333, 0.4251], ["Ga", 0.6667, 0.6667, 0.4251], ["Ga", 0.8333, 1.0, 0.4251], ["Ga", 0.6667, 0.1667, 0.4251], ["Ga", 0.8333, 0.5, 0.4251], ["Ga", 0.0, 0.8333, 0.4251], ["Ga", 1.0, 0.3333, 0.4251], ["N", 0.0, 0.5, 0.4117], ["N", 0.1667, 0.8333, 0.4117], ["N", 0.0, 0.0, 0.4117], ["N", 0.1667, 0.3333, 0.4117], ["N", 0.3333, 0.6667, 0.4117], ["N", 0.3333, 0.1667, 0.4117], ["N", 0.5, 0.5, 0.4117], ["N", 0.6667, 0.8333, 0.4117], ["N", 0.5, 0.0, 0.4117], ["N", 0.6667, 0.3333, 0.4117], ["N", 0.8333, 0.6667, 0.4117], ["N", 0.8333, 0.1667, 0.4117], ["Ga", 0.0, 0.5, 0.3706], ["Ga", 0.1667, 0.8333, 0.3706], ["Ga", 0.0, 0.0, 0.3706], ["Ga", 0.1667, 0.3333, 0.3706], ["Ga", 0.3333, 0.6667, 0.3706], ["Ga", 0.3333, 0.1667, 0.3706], ["Ga", 0.5, 0.5, 0.3706], ["Ga", 0.6667, 0.8333, 0.3706], ["Ga", 0.5, 0.0, 0.3706], ["Ga", 0.6667, 0.3333, 0.3706], ["Ga", 0.8333, 0.6667, 0.3706], ["Ga", 0.8333, 0.1667, 0.3706], ["N", 0.1667, 0.6667, 0.3572], ["N", 0.3333, 1.0, 0.3572], ["N", 0.1667, 0.1667, 0.3572], ["N", 0.3333, 0.5, 0.3572], ["N", 0.5, 0.8333, 0.3572], ["N", 0.5, 0.3333, 0.3572], ["N", 0.6667, 0.6667, 0.3572], ["N", 0.8333, 1.0, 0.3572], ["N", 0.6667, 0.1667, 0.3572], ["N", 0.8333, 0.5, 0.3572], ["N", 0.0, 0.8333, 0.3572], ["N", 1.0, 0.3333, 0.3572], ["H", 0.3333, 1.0, 0.3358], ["H", 0.1667, 0.1667, 0.3358], ["H", 0.3333, 0.5, 0.3358], ["H", 0.5, 0.8333, 0.3358], ["H", 0.6667, 0.6667, 0.3358], ["H", 0.6667, 0.1667, 0.3358], ["H", 0.8333, 0.5, 0.3358], ["H", 0.0, 0.8333, 0.3358], ["H", 1.0, 0.3333, 0.3358], ["Ga", 0.9975, 0.4969, 0.9982], ["Ga", 0.1685, 0.8317, 0.9986], ["Ga", 0.9992, 0.0005, 0.0018], ["Ga", 0.1639, 0.3316, 0.0022], ["Ga", 0.3315, 0.6642, 0.0014], ["Ga", 0.3311, 0.1634, 0.9999], ["Ga", 0.4959, 0.4956, 0.9992], ["Ga", 0.663, 0.8272, 0.9995], ["Ga", 0.4981, 0.9969, 0.9998], ["Ga", 0.6633, 0.3287, 0.9986], ["Ga", 0.8289, 0.6659, 0.0059], ["Ga", 0.8309, 0.1604, 0.0009], ["N", 0.1618, 0.6628, 0.0129], ["N", 0.3322, 0.9982, 0.0132], ["N", 0.1659, 0.1644, 0.0144], ["N", 0.3325, 0.4976, 0.0144], ["N", 0.4985, 0.8315, 0.0136], ["N", 0.4987, 0.3305, 0.0125], ["N", 0.6603, 0.6588, 0.0145], ["N", 0.832, 0.9962, 0.0146], ["N", 0.6654, 0.1645, 0.0135], ["N", 0.8306, 0.4979, 0.012], ["N", 0.9995, 0.8319, 0.0125], ["N", 0.9955, 0.3312, 0.0139], ["Ga", 0.1658, 0.6659, 0.0541], ["Ga", 0.3338, 0.0001, 0.0542], ["Ga", 0.1673, 0.1668, 0.0551], ["Ga", 0.3337, 0.4999, 0.0549], ["Ga", 0.5001, 0.8336, 0.0544], ["Ga", 0.5, 0.3332, 0.0539], ["Ga", 0.6643, 0.6657, 0.0554], ["Ga", 0.833, 0.9998, 0.0549], ["Ga", 0.6664, 0.1661, 0.0544], ["Ga", 0.8331, 0.4979, 0.0545], ["Ga", 0.0017, 0.8345, 0.055], ["Ga", 0.9993, 0.3331, 0.0547], ["N", 0.0, 0.5, 0.0679], ["N", 0.1667, 0.8333, 0.0679], ["N", 0.0, 0.0, 0.0679], ["N", 0.1667, 0.3333, 0.0679], ["N", 0.3333, 0.6667, 0.0679], ["N", 0.3333, 0.1667, 0.0679], ["N", 0.5, 0.5, 0.0679], ["N", 0.6667, 0.8333, 0.0679], ["N", 0.5, 0.0, 0.0679], ["N", 0.6667, 0.3333, 0.0679], ["N", 0.8333, 0.6667, 0.0679], ["N", 0.8333, 0.1667, 0.0679], ["Ga", 0.0, 0.5, 0.109], ["Ga", 0.1667, 0.8333, 0.109], ["Ga", 0.0, 0.0, 0.109], ["Ga", 0.1667, 0.3333, 0.109], ["Ga", 0.3333, 0.6667, 0.109], ["Ga", 0.3333, 0.1667, 0.109], ["Ga", 0.5, 0.5, 0.109], ["Ga", 0.6667, 0.8333, 0.109], ["Ga", 0.5, 0.0, 0.109], ["Ga", 0.6667, 0.3333, 0.109], ["Ga", 0.8333, 0.6667, 0.109], ["Ga", 0.8333, 0.1667, 0.109], ["N", 0.1667, 0.6667, 0.1224], ["N", 0.3333, 1.0, 0.1224], ["N", 0.1667, 0.1667, 0.1224], ["N", 0.3333, 0.5, 0.1224], ["N", 0.5, 0.8333, 0.1224], ["N", 0.5, 0.3333, 0.1224], ["N", 0.6667, 0.6667, 0.1224], ["N", 0.8333, 1.0, 0.1224], ["N", 0.6667, 0.1667, 0.1224], ["N", 0.8333, 0.5, 0.1224], ["N", 0.0, 0.8333, 0.1224], ["N", 1.0, 0.3333, 0.1224], ["Ga", 0.1667, 0.6667, 0.1634], ["Ga", 0.3333, 1.0, 0.1634], ["Ga", 0.1667, 0.1667, 0.1634], ["Ga", 0.3333, 0.5, 0.1634], ["Ga", 0.5, 0.8333, 0.1634], ["Ga", 0.5, 0.3333, 0.1634], ["Ga", 0.6667, 0.6667, 0.1634], ["Ga", 0.8333, 1.0, 0.1634], ["Ga", 0.6667, 0.1667, 0.1634], ["Ga", 0.8333, 0.5, 0.1634], ["Ga", 0.0, 0.8333, 0.1634], ["Ga", 1.0, 0.3333, 0.1634], ["N", 0.0, 0.5, 0.1769], ["N", 0.1667, 0.8333, 0.1769], ["N", 0.0, 0.0, 0.1769], ["N", 0.1667, 0.3333, 0.1769], ["N", 0.3333, 0.6667, 0.1769], ["N", 0.3333, 0.1667, 0.1769], ["N", 0.5, 0.5, 0.1769], ["N", 0.6667, 0.8333, 0.1769], ["N", 0.5, 0.0, 0.1769], ["N", 0.6667, 0.3333, 0.1769], ["N", 0.8333, 0.6667, 0.1769], ["N", 0.8333, 0.1667, 0.1769], ["Ga", 0.0, 0.5, 0.2179], ["Ga", 0.1667, 0.8333, 0.2179], ["Ga", 0.0, 0.0, 0.2179], ["Ga", 0.1667, 0.3333, 0.2179], ["Ga", 0.3333, 0.6667, 0.2179], ["Ga", 0.3333, 0.1667, 0.2179], ["Ga", 0.5, 0.5, 0.2179], ["Ga", 0.6667, 0.8333, 0.2179], ["Ga", 0.5, 0.0, 0.2179], ["Ga", 0.6667, 0.3333, 0.2179], ["Ga", 0.8333, 0.6667, 0.2179], ["Ga", 0.8333, 0.1667, 0.2179], ["N", 0.1667, 0.6667, 0.2313], ["N", 0.3333, 1.0, 0.2313], ["N", 0.1667, 0.1667, 0.2313], ["N", 0.3333, 0.5, 0.2313], ["N", 0.5, 0.8333, 0.2313], ["N", 0.5, 0.3333, 0.2313], ["N", 0.6667, 0.6667, 0.2313], ["N", 0.8333, 1.0, 0.2313], ["N", 0.6667, 0.1667, 0.2313], ["N", 0.8333, 0.5, 0.2313], ["N", 0.0, 0.8333, 0.2313], ["N", 1.0, 0.3333, 0.2313], ["H", 0.3333, 1.0, 0.2527], ["H", 0.1667, 0.1667, 0.2527], ["H", 0.3333, 0.5, 0.2527], ["H", 0.5, 0.8333, 0.2527], ["H", 0.6667, 0.6667, 0.2527], ["H", 0.6667, 0.1667, 0.2527], ["H", 0.8333, 0.5, 0.2527], ["H", 0.0, 0.8333, 0.2527], ["H", 1.0, 0.3333, 0.2527], ["O", 0.6648, 0.3364, 0.8194], ["Al", 0.5216, 0.6468, 0.8047], ["N", 0.0143, 0.5401, 0.8498], ["Al", 0.0445, 0.1424, 0.7048], ["N", 0.6951, 0.8198, 0.9623], ["O", 0.7828, 0.4619, 0.7066], ["N", 0.4675, 0.9576, 0.7412], ["O", 0.9365, 0.4482, 0.6275], ["O", 0.4758, 0.4941, 0.9603], ["La", 0.6575, 0.0092, 0.6841], ["Al", 0.6029, 0.1453, 0.7489], ["O", 0.9996, 0.3133, 0.9123], ["N", 0.113, 0.6941, 0.9077], ["N", 0.0409, 0.0459, 0.6288], ["O", 0.3148, 0.4961, 0.9136], ["O", 0.145, 0.6791, 0.6743], ["La", 0.7886, 0.8477, 0.8415], ["O", 0.6311, 0.2871, 0.6247], ["O", 0.7305, 0.171, 0.7238], ["O", 0.7875, 0.2819, 0.6722], ["La", 0.5816, 0.4513, 0.8504], ["Al", 0.8736, 0.7818, 0.7785], ["La", 0.3473, 0.8128, 0.9295], ["O", 0.3296, 0.6472, 0.9629], ["Al", 0.1455, 0.6985, 0.871], ["O", 0.6632, 0.1726, 0.9126], ["La", 0.4683, 0.2319, 0.9222], ["Al", 0.8295, 0.3345, 0.7078], ["Al", 0.4795, 0.7577, 0.8656], ["Al", 0.993, 0.3169, 0.9497], ["La", 0.0509, 0.3339, 0.6588], ["N", 0.8923, 0.0497, 0.6821], ["Al", 0.0711, 0.0754, 0.7579], ["La", 0.6623, 0.9084, 0.7626], ["Al", 0.8722, 0.0143, 0.6424], ["O", 0.564, 0.5221, 0.7233], ["Al", 0.834, 0.9826, 0.9499], ["N", 0.3373, 0.971, 0.8017], ["O", 0.2345, 0.5113, 0.7447], ["N", 0.7375, 0.6755, 0.6769], ["O", 0.1483, 0.3653, 0.8634], ["O", 0.8085, 0.6543, 0.8532], ["La", 0.2501, 0.1674, 0.6477], ["Al", 0.0407, 0.2055, 0.8433], ["O", 0.1907, 0.2031, 0.9113], ["O", 0.0119, 0.4002, 0.7045], ["O", 0.6231, 0.8059, 0.714], ["La", 0.3134, 0.7421, 0.7132], ["Al", 0.6716, 0.1544, 0.9494], ["N", 0.7104, 0.8555, 0.6309], ["O", 0.5978, 0.4358, 0.8985], ["O", 0.6568, 0.1217, 0.7837], ["N", 0.9662, 0.6912, 0.7998], ["N", 0.8317, 0.1494, 0.9596], ["Al", 0.169, 0.3495, 0.9002], ["Al", 0.6995, 0.4889, 0.7352], ["O", 0.3042, 0.0106, 0.9029], ["Al", 0.3206, 0.4941, 0.95], ["O", 0.179, 0.8381, 0.9608], ["O", 0.2344, 0.235, 0.7699], ["O", 0.5321, 0.5586, 0.6269], ["Al", 0.1486, 0.8492, 0.7931], ["Al", 0.9823, 0.6166, 0.7642], ["La", 0.2133, 0.0601, 0.8619], ["O", 0.8272, 0.6549, 0.6249], ["La", 0.3266, 0.3689, 0.7258], ["Al", 0.5815, 0.6441, 0.6964], ["O", 0.4139, 0.5764, 0.6801], ["Al", 0.245, 0.6001, 0.7784], ["N", 0.1597, 0.3332, 0.9619], ["Al", 0.3788, 0.5411, 0.6432], ["Al", 0.7031, 0.6934, 0.6404], ["O", 0.1041, 0.0376, 0.7226], ["Al", 0.0489, 0.3867, 0.7401], ["La", 0.7944, 0.0926, 0.8889], ["O", 0.8385, 0.9482, 0.9138], ["O", 0.8508, 0.6692, 0.9296], ["La", 0.8814, 0.8348, 0.7118], ["N", 0.2012, 0.2641, 0.6853], ["N", 0.1678, 0.4598, 0.8057], ["O", 0.8757, 0.1861, 0.8366], ["O", 0.1743, 0.2071, 0.8235], ["N", 0.1851, 0.731, 0.7653], ["N", 0.4459, 0.4529, 0.8022], ["N", 0.4333, 0.7376, 0.7857], ["Al", 0.2524, 0.3524, 0.8004], ["O", 0.5903, 0.3058, 0.7499], ["O", 0.4188, 0.875, 0.6732], ["La", 0.0627, 0.8684, 0.9252], ["O", 0.5369, 0.6626, 0.8445], ["O", 0.5182, 0.786, 0.9012], ["O", 0.0116, 0.0268, 0.9611], ["O", 0.433, 0.1962, 0.8474], ["O", 0.0635, 0.9423, 0.7819], ["O", 0.6588, 0.303, 0.96], ["La", 0.4455, 0.2445, 0.7913], ["Al", 0.9568, 0.6621, 0.8371], ["N", 0.8502, 0.6593, 0.7481], ["N", 0.7155, 0.7687, 0.7966], ["La", 0.6375, 0.6721, 0.9248], ["O", 0.0394, 0.2197, 0.7387], ["O", 0.2336, 0.8717, 0.627], ["N", 0.241, 0.3686, 0.6291], ["O", 0.307, 0.1658, 0.9613], ["O", 0.9756, 0.4605, 0.9598], ["O", 0.8813, 0.9439, 0.7546], ["La", 0.8976, 0.5807, 0.6644], ["Al", 0.3733, 0.8716, 0.7742], ["O", 0.2952, 0.683, 0.8586], ["La", 0.8763, 0.3585, 0.8061], ["Al", 0.1638, 0.512, 0.8425], ["Al", 0.2804, 0.7773, 0.6495], ["O", 0.5122, 0.01, 0.9607], ["O", 0.3282, 0.6648, 0.6294], ["La", 0.888, 0.5012, 0.9146], ["La", 0.5489, 0.0748, 0.8295], ["Al", 0.168, 0.1826, 0.9486], ["N", 0.8359, 0.1569, 0.6285], ["Al", 0.7757, 0.2788, 0.636], ["N", 0.9395, 0.4341, 0.7597], ["O", 0.6105, 0.9296, 0.8534], ["O", 0.1073, 0.8185, 0.8525], ["O", 0.9855, 0.05, 0.8625]]}, "structure_after_r2scan": {"lattice_angstrom": [[9.567, 5.524, 0.0], [-9.567, 5.524, 0.0], [0.0, 0.0, 47.674]], "sites_fractional": [["Ga", 0.9926, 0.4946, 0.5889], ["Ga", 0.1705, 0.8357, 0.5907], ["Ga", 0.0053, 0.0019, 0.5914], ["Ga", 0.1784, 0.342, 0.5916], ["Ga", 0.3312, 0.669, 0.5894], ["Ga", 0.3367, 0.1731, 0.5801], ["Ga", 0.5074, 0.5143, 0.5879], ["Ga", 0.6769, 0.8447, 0.5922], ["Ga", 0.5072, 0.0065, 0.5823], ["Ga", 0.6651, 0.3348, 0.5876], ["Ga", 0.8363, 0.6699, 0.5874], ["Ga", 0.845, 0.165, 0.5897], ["N", 0.1632, 0.6654, 0.5764], ["N", 0.3376, 0.0045, 0.5745], ["N", 0.1695, 0.1718, 0.5748], ["N", 0.3394, 0.5092, 0.5748], ["N", 0.5015, 0.8356, 0.5765], ["N", 0.5028, 0.3428, 0.5748], ["N", 0.6726, 0.6765, 0.5745], ["N", 0.8404, 0.0014, 0.5745], ["N", 0.6747, 0.1705, 0.5741], ["N", 0.8313, 0.5004, 0.5742], ["N", 0.0075, 0.8369, 0.5759], ["N", 0.0087, 0.3367, 0.5757], ["Ga", 0.1656, 0.6657, 0.535], ["Ga", 0.3323, 0.9982, 0.5327], ["Ga", 0.1633, 0.1672, 0.5338], ["Ga", 0.3332, 0.5005, 0.5344], ["Ga", 0.5009, 0.8311, 0.5344], ["Ga", 0.5027, 0.3373, 0.5331], ["Ga", 0.668, 0.6691, 0.5343], ["Ga", 0.8339, 0.9997, 0.5346], ["Ga", 0.6701, 0.1685, 0.5334], ["Ga", 0.8341, 0.501, 0.5339], ["Ga", 0.0009, 0.8345, 0.535], ["Ga", 0.0015, 0.3337, 0.535], ["N", 0.0, 0.5, 0.5206], ["N", 0.1667, 0.8333, 0.5206], ["N", 0.0, 0.0, 0.5206], ["N", 0.1667, 0.3333, 0.5206], ["N", 0.3333, 0.6667, 0.5206], ["N", 0.3333, 0.1667, 0.5206], ["N", 0.5, 0.5, 0.5206], ["N", 0.6667, 0.8333, 0.5206], ["N", 0.5, 0.0, 0.5206], ["N", 0.6667, 0.3333, 0.5206], ["N", 0.8333, 0.6667, 0.5206], ["N", 0.8333, 0.1667, 0.5206], ["Ga", 0.0, 0.5, 0.4796], ["Ga", 0.1667, 0.8333, 0.4796], ["Ga", 0.0, 0.0, 0.4796], ["Ga", 0.1667, 0.3333, 0.4796], ["Ga", 0.3333, 0.6667, 0.4796], ["Ga", 0.3333, 0.1667, 0.4796], ["Ga", 0.5, 0.5, 0.4796], ["Ga", 0.6667, 0.8333, 0.4796], ["Ga", 0.5, 0.0, 0.4796], ["Ga", 0.6667, 0.3333, 0.4796], ["Ga", 0.8333, 0.6667, 0.4796], ["Ga", 0.8333, 0.1667, 0.4796], ["N", 0.1667, 0.6667, 0.4661], ["N", 0.3333, 1.0, 0.4661], ["N", 0.1667, 0.1667, 0.4661], ["N", 0.3333, 0.5, 0.4661], ["N", 0.5, 0.8333, 0.4661], ["N", 0.5, 0.3333, 0.4661], ["N", 0.6667, 0.6667, 0.4661], ["N", 0.8333, 1.0, 0.4661], ["N", 0.6667, 0.1667, 0.4661], ["N", 0.8333, 0.5, 0.4661], ["N", 0.0, 0.8333, 0.4661], ["N", 1.0, 0.3333, 0.4661], ["Ga", 0.1667, 0.6667, 0.4251], ["Ga", 0.3333, 1.0, 0.4251], ["Ga", 0.1667, 0.1667, 0.4251], ["Ga", 0.3333, 0.5, 0.4251], ["Ga", 0.5, 0.8333, 0.4251], ["Ga", 0.5, 0.3333, 0.4251], ["Ga", 0.6667, 0.6667, 0.4251], ["Ga", 0.8333, 1.0, 0.4251], ["Ga", 0.6667, 0.1667, 0.4251], ["Ga", 0.8333, 0.5, 0.4251], ["Ga", 0.0, 0.8333, 0.4251], ["Ga", 1.0, 0.3333, 0.4251], ["N", 0.0, 0.5, 0.4117], ["N", 0.1667, 0.8333, 0.4117], ["N", 0.0, 0.0, 0.4117], ["N", 0.1667, 0.3333, 0.4117], ["N", 0.3333, 0.6667, 0.4117], ["N", 0.3333, 0.1667, 0.4117], ["N", 0.5, 0.5, 0.4117], ["N", 0.6667, 0.8333, 0.4117], ["N", 0.5, 0.0, 0.4117], ["N", 0.6667, 0.3333, 0.4117], ["N", 0.8333, 0.6667, 0.4117], ["N", 0.8333, 0.1667, 0.4117], ["Ga", 0.0, 0.5, 0.3706], ["Ga", 0.1667, 0.8333, 0.3706], ["Ga", 0.0, 0.0, 0.3706], ["Ga", 0.1667, 0.3333, 0.3706], ["Ga", 0.3333, 0.6667, 0.3706], ["Ga", 0.3333, 0.1667, 0.3706], ["Ga", 0.5, 0.5, 0.3706], ["Ga", 0.6667, 0.8333, 0.3706], ["Ga", 0.5, 0.0, 0.3706], ["Ga", 0.6667, 0.3333, 0.3706], ["Ga", 0.8333, 0.6667, 0.3706], ["Ga", 0.8333, 0.1667, 0.3706], ["N", 0.1667, 0.6667, 0.3572], ["N", 0.3333, 1.0, 0.3572], ["N", 0.1667, 0.1667, 0.3572], ["N", 0.3333, 0.5, 0.3572], ["N", 0.5, 0.8333, 0.3572], ["N", 0.5, 0.3333, 0.3572], ["N", 0.6667, 0.6667, 0.3572], ["N", 0.8333, 1.0, 0.3572], ["N", 0.6667, 0.1667, 0.3572], ["N", 0.8333, 0.5, 0.3572], ["N", 0.0, 0.8333, 0.3572], ["N", 1.0, 0.3333, 0.3572], ["H", 0.3333, 1.0, 0.3358], ["H", 0.1667, 0.1667, 0.3358], ["H", 0.3333, 0.5, 0.3358], ["H", 0.5, 0.8333, 0.3358], ["H", 0.6667, 0.6667, 0.3358], ["H", 0.6667, 0.1667, 0.3358], ["H", 0.8333, 0.5, 0.3358], ["H", 0.0, 0.8333, 0.3358], ["H", 1.0, 0.3333, 0.3358], ["Ga", 0.9958, 0.4948, 0.999], ["Ga", 0.1661, 0.8302, 0.9992], ["Ga", 0.9978, 0.9991, 0.0016], ["Ga", 0.1618, 0.3293, 0.0023], ["Ga", 0.3293, 0.6625, 0.0014], ["Ga", 0.3305, 0.1625, 0.9991], ["Ga", 0.4943, 0.4952, 0.9993], ["Ga", 0.6613, 0.8261, 0.9997], ["Ga", 0.4948, 0.9945, 0.9996], ["Ga", 0.6625, 0.3283, 0.9982], ["Ga", 0.8273, 0.6649, 0.0004], ["Ga", 0.8282, 0.1583, 0.001], ["N", 0.1605, 0.6615, 0.0134], ["N", 0.3307, 0.9978, 0.0134], ["N", 0.1654, 0.1628, 0.0143], ["N", 0.3303, 0.496, 0.0146], ["N", 0.496, 0.8299, 0.0138], ["N", 0.4977, 0.3297, 0.0123], ["N", 0.6613, 0.6577, 0.0139], ["N", 0.8313, 0.9954, 0.0148], ["N", 0.663, 0.1631, 0.0134], ["N", 0.8291, 0.4984, 0.0117], ["N", 0.9961, 0.8296, 0.0122], ["N", 0.9937, 0.3287, 0.0143], ["Ga", 0.1657, 0.6658, 0.0542], ["Ga", 0.3336, 0.0002, 0.0541], ["Ga", 0.1672, 0.1664, 0.0548], ["Ga", 0.3335, 0.4998, 0.0548], ["Ga", 0.4998, 0.8335, 0.0543], ["Ga", 0.4998, 0.333, 0.0536], ["Ga", 0.6657, 0.6654, 0.0545], ["Ga", 0.8331, 0.9998, 0.0549], ["Ga", 0.6661, 0.1661, 0.0541], ["Ga", 0.8326, 0.4995, 0.0537], ["Ga", 0.9996, 0.8328, 0.0542], ["Ga", 0.999, 0.3327, 0.0547], ["N", 0.0, 0.5, 0.0679], ["N", 0.1667, 0.8333, 0.0679], ["N", 0.0, 0.0, 0.0679], ["N", 0.1667, 0.3333, 0.0679], ["N", 0.3333, 0.6667, 0.0679], ["N", 0.3333, 0.1667, 0.0679], ["N", 0.5, 0.5, 0.0679], ["N", 0.6667, 0.8333, 0.0679], ["N", 0.5, 0.0, 0.0679], ["N", 0.6667, 0.3333, 0.0679], ["N", 0.8333, 0.6667, 0.0679], ["N", 0.8333, 0.1667, 0.0679], ["Ga", 0.0, 0.5, 0.109], ["Ga", 0.1667, 0.8333, 0.109], ["Ga", 0.0, 0.0, 0.109], ["Ga", 0.1667, 0.3333, 0.109], ["Ga", 0.3333, 0.6667, 0.109], ["Ga", 0.3333, 0.1667, 0.109], ["Ga", 0.5, 0.5, 0.109], ["Ga", 0.6667, 0.8333, 0.109], ["Ga", 0.5, 0.0, 0.109], ["Ga", 0.6667, 0.3333, 0.109], ["Ga", 0.8333, 0.6667, 0.109], ["Ga", 0.8333, 0.1667, 0.109], ["N", 0.1667, 0.6667, 0.1224], ["N", 0.3333, 1.0, 0.1224], ["N", 0.1667, 0.1667, 0.1224], ["N", 0.3333, 0.5, 0.1224], ["N", 0.5, 0.8333, 0.1224], ["N", 0.5, 0.3333, 0.1224], ["N", 0.6667, 0.6667, 0.1224], ["N", 0.8333, 1.0, 0.1224], ["N", 0.6667, 0.1667, 0.1224], ["N", 0.8333, 0.5, 0.1224], ["N", 0.0, 0.8333, 0.1224], ["N", 1.0, 0.3333, 0.1224], ["Ga", 0.1667, 0.6667, 0.1634], ["Ga", 0.3333, 1.0, 0.1634], ["Ga", 0.1667, 0.1667, 0.1634], ["Ga", 0.3333, 0.5, 0.1634], ["Ga", 0.5, 0.8333, 0.1634], ["Ga", 0.5, 0.3333, 0.1634], ["Ga", 0.6667, 0.6667, 0.1634], ["Ga", 0.8333, 1.0, 0.1634], ["Ga", 0.6667, 0.1667, 0.1634], ["Ga", 0.8333, 0.5, 0.1634], ["Ga", 0.0, 0.8333, 0.1634], ["Ga", 1.0, 0.3333, 0.1634], ["N", 0.0, 0.5, 0.1769], ["N", 0.1667, 0.8333, 0.1769], ["N", 0.0, 0.0, 0.1769], ["N", 0.1667, 0.3333, 0.1769], ["N", 0.3333, 0.6667, 0.1769], ["N", 0.3333, 0.1667, 0.1769], ["N", 0.5, 0.5, 0.1769], ["N", 0.6667, 0.8333, 0.1769], ["N", 0.5, 0.0, 0.1769], ["N", 0.6667, 0.3333, 0.1769], ["N", 0.8333, 0.6667, 0.1769], ["N", 0.8333, 0.1667, 0.1769], ["Ga", 0.0, 0.5, 0.2179], ["Ga", 0.1667, 0.8333, 0.2179], ["Ga", 0.0, 0.0, 0.2179], ["Ga", 0.1667, 0.3333, 0.2179], ["Ga", 0.3333, 0.6667, 0.2179], ["Ga", 0.3333, 0.1667, 0.2179], ["Ga", 0.5, 0.5, 0.2179], ["Ga", 0.6667, 0.8333, 0.2179], ["Ga", 0.5, 0.0, 0.2179], ["Ga", 0.6667, 0.3333, 0.2179], ["Ga", 0.8333, 0.6667, 0.2179], ["Ga", 0.8333, 0.1667, 0.2179], ["N", 0.1667, 0.6667, 0.2313], ["N", 0.3333, 1.0, 0.2313], ["N", 0.1667, 0.1667, 0.2313], ["N", 0.3333, 0.5, 0.2313], ["N", 0.5, 0.8333, 0.2313], ["N", 0.5, 0.3333, 0.2313], ["N", 0.6667, 0.6667, 0.2313], ["N", 0.8333, 1.0, 0.2313], ["N", 0.6667, 0.1667, 0.2313], ["N", 0.8333, 0.5, 0.2313], ["N", 0.0, 0.8333, 0.2313], ["N", 1.0, 0.3333, 0.2313], ["H", 0.3333, 1.0, 0.2527], ["H", 0.1667, 0.1667, 0.2527], ["H", 0.3333, 0.5, 0.2527], ["H", 0.5, 0.8333, 0.2527], ["H", 0.6667, 0.6667, 0.2527], ["H", 0.6667, 0.1667, 0.2527], ["H", 0.8333, 0.5, 0.2527], ["H", 0.0, 0.8333, 0.2527], ["H", 1.0, 0.3333, 0.2527], ["O", 0.6316, 0.3231, 0.8217], ["Al", 0.5042, 0.6429, 0.8055], ["N", 0.9911, 0.5291, 0.8501], ["Al", 0.0163, 0.1421, 0.706], ["N", 0.6892, 0.8203, 0.9626], ["O", 0.761, 0.4559, 0.7071], ["N", 0.442, 0.956, 0.7443], ["O", 0.9327, 0.4533, 0.6264], ["O", 0.4683, 0.4959, 0.9609], ["La", 0.6408, 0.9977, 0.6835], ["Al", 0.5836, 0.1409, 0.7497], ["O", 0.9901, 0.3007, 0.913], ["N", 0.0802, 0.6716, 0.9106], ["N", 0.0277, 0.0272, 0.6299], ["O", 0.3044, 0.4887, 0.9138], ["O", 0.1245, 0.6478, 0.6723], ["La", 0.7687, 0.8422, 0.8423], ["O", 0.6352, 0.2887, 0.6245], ["O", 0.7022, 0.1628, 0.7226], ["O", 0.7901, 0.2973, 0.6716], ["La", 0.5634, 0.4444, 0.8536], ["Al", 0.8526, 0.7784, 0.7791], ["La", 0.327, 0.8016, 0.9292], ["O", 0.3195, 0.6417, 0.9632], ["Al", 0.1136, 0.6781, 0.8739], ["O", 0.6568, 0.1667, 0.9129], ["La", 0.4562, 0.2128, 0.9183], ["Al", 0.8084, 0.3286, 0.7081], ["Al", 0.4582, 0.7483, 0.8668], ["Al", 0.9873, 0.31, 0.95], ["La", 0.0658, 0.385, 0.6621], ["N", 0.8683, 0.028, 0.6838], ["Al", 0.0515, 0.0737, 0.7583], ["La", 0.6423, 0.9036, 0.7633], ["Al", 0.8669, 0.0163, 0.6436], ["O", 0.5431, 0.5174, 0.7241], ["Al", 0.8293, 0.9795, 0.9498], ["N", 0.314, 0.9679, 0.8059], ["O", 0.2128, 0.5063, 0.7468], ["N", 0.7191, 0.6749, 0.678], ["O", 0.1331, 0.358, 0.8641], ["O", 0.7846, 0.6467, 0.8542], ["La", 0.2264, 0.1672, 0.6514], ["Al", 0.0332, 0.1985, 0.8437], ["O", 0.1854, 0.1978, 0.9109], ["O", 0.9891, 0.3915, 0.7081], ["O", 0.5714, 0.7908, 0.7145], ["La", 0.3114, 0.7472, 0.7173], ["Al", 0.6635, 0.1469, 0.9497], ["N", 0.7004, 0.8591, 0.6312], ["O", 0.6084, 0.4415, 0.9018], ["O", 0.6383, 0.1194, 0.7845], ["N", 0.9454, 0.6948, 0.8017], ["N", 0.8252, 0.144, 0.9599], ["Al", 0.1595, 0.3421, 0.9004], ["Al", 0.6806, 0.4866, 0.7357], ["O", 0.2797, 0.9834, 0.905], ["Al", 0.3113, 0.4894, 0.9502], ["O", 0.1763, 0.8367, 0.9616], ["O", 0.2133, 0.2324, 0.7708], ["O", 0.5275, 0.5585, 0.6264], ["Al", 0.1271, 0.8483, 0.7944], ["Al", 0.9615, 0.6121, 0.7669], ["La", 0.197, 0.0443, 0.8628], ["O", 0.8161, 0.6573, 0.6254], ["La", 0.3043, 0.3635, 0.7277], ["Al", 0.5609, 0.6391, 0.6973], ["O", 0.3981, 0.5642, 0.6791], ["Al", 0.225, 0.5961, 0.7805], ["N", 0.1543, 0.3266, 0.9622], ["Al", 0.3741, 0.5364, 0.6425], ["Al", 0.6931, 0.6975, 0.6413], ["O", 0.0927, 0.046, 0.7228], ["Al", 0.0265, 0.3811, 0.7435], ["La", 0.7898, 0.0899, 0.8891], ["O", 0.8322, 0.941, 0.9139], ["O", 0.8358, 0.655, 0.9438], ["La", 0.8814, 0.83, 0.7121], ["N", 0.171, 0.2711, 0.6871], ["N", 0.1522, 0.454, 0.8073], ["O", 0.8664, 0.1759, 0.837], ["O", 0.1738, 0.2064, 0.8253], ["N", 0.1656, 0.7283, 0.7684], ["N", 0.4324, 0.4504, 0.8017], ["N", 0.4141, 0.7344, 0.7869], ["Al", 0.2394, 0.3499, 0.8016], ["O", 0.5711, 0.302, 0.7496], ["O", 0.3973, 0.8662, 0.6746], ["La", 0.043, 0.8513, 0.9272], ["O", 0.5147, 0.6546, 0.8451], ["O", 0.504, 0.774, 0.902], ["O", 0.008, 0.0244, 0.9612], ["O", 0.434, 0.1931, 0.8628], ["O", 0.0451, 0.9419, 0.7818], ["O", 0.6583, 0.3, 0.9597], ["La", 0.433, 0.246, 0.7903], ["Al", 0.9351, 0.6557, 0.8388], ["N", 0.8303, 0.6528, 0.7495], ["N", 0.6968, 0.7693, 0.7974], ["La", 0.6241, 0.6667, 0.9265], ["O", 0.0107, 0.2105, 0.7411], ["O", 0.2232, 0.8584, 0.6271], ["N", 0.2317, 0.3649, 0.6296], ["O", 0.3079, 0.1662, 0.9606], ["O", 0.9705, 0.4514, 0.9613], ["O", 0.8605, 0.9323, 0.7534], ["La", 0.8724, 0.5695, 0.6644], ["Al", 0.3536, 0.869, 0.7779], ["O", 0.2712, 0.6729, 0.8614], ["La", 0.852, 0.3478, 0.8086], ["Al", 0.1435, 0.5038, 0.8438], ["Al", 0.2654, 0.7635, 0.6503], ["O", 0.5042, 0.004, 0.9607], ["O", 0.3205, 0.6585, 0.6294], ["La", 0.85, 0.4824, 0.9213], ["La", 0.5256, 0.07, 0.833], ["Al", 0.1662, 0.1781, 0.9482], ["N", 0.8427, 0.1627, 0.6291], ["Al", 0.7802, 0.2813, 0.6357], ["N", 0.9186, 0.4302, 0.7631], ["O", 0.5874, 0.9229, 0.8547], ["O", 0.0779, 0.8037, 0.857], ["O", 0.9767, 0.0427, 0.8627]]}, "definitions": "The barrier for holes is the channel's valence edge less the insulator's, and that for electrons is the insulator's conduction edge less the channel's. By our own rule, the glass's valence edge passes over one filled level for every 20 anions, which in oxides usually puts it 0.2 to 0.7 eV under the highest, and with nitrogen can put it further. Its conduction edge passes over up to as many empty levels that are spread over fewer than ten atoms.", "run_times": ["r²SCAN and HSE06 on the channel's crystal (4 atoms): 11 s on 16 vCPUs (Intel Xeon).", "melt, quench and vibrations of the glass with PET-MAD, 6 runs (115 atoms): 1,053 to 2,786 s each on 4 vCPUs (AMD EPYC, Intel Xeon).", "r²SCAN relaxation of the glass in the DFT code, 6 runs (115 atoms): 162 to 498 s each on 16 vCPUs (AMD EPYC, Intel Xeon).", "levels of the glass in the DFT code, once with HSE06 and twice with dielectric-dependent PBE0, 6 runs (115 atoms): 382 to 1,096 s each on 16 vCPUs (AMD EPYC, Intel Xeon).", "melt and quench of the insulator on the channel with PET-MAD, 10 runs (291 atoms): 947 to 2,076 s each on 16 vCPUs (AMD EPYC).", "r²SCAN relaxation of the stack in the DFT code, 10 runs (381 atoms): 476 to 1,132 s each on 16 vCPUs (Intel Xeon)."]}